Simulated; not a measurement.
{"series": "Loss of SMe from La(SMe)Z2 as a radical, in the gas", "what_changes": "the ligand Z, which stays", "about": "These values are gathered from the members' own records, and the series may have further members that aren't given here. A pair of members is compared in the methods that have both. The methods disagree on it if two put it in opposite orders, each by more than any stated margin, and it's otherwise too close to tell if one is within that margin. Signs are counted likewise. A percentage is null where the mean size is within the margin. Agreement between methods doesn't show that they're right.", "quantities": [{"quantity": "the reaction's enthalpy at 298 K, in kJ/mol", "methods_and_checks": ["Single points, in Gaussian bases, on PBE0-D3(BJ) structures, with shared vibrational and spin–orbit terms. CCSD(T) is in a triple-zeta basis, with MP2's correction to quadruple zeta. A member may never have been made. The check that follows covers only the members that are marked as within it. On 30 measured transition metals' bond enthalpies (nearly all to F, Cl or methyl, and none of them to Zr or Hf), ωB97M-V is off by a mean of 18 kJ/mol (4.8%), and passes the marks that were set beforehand."], "members": [{"member": "LaCp2(SMe) (Z = Cp)", "note": "CCSD(T) is unsure for LaCp2, whose T1 diagnostic is 0.070.", "ωB97M-V": 372.7, "PBE0-D3(BJ)": 353.0, "r²SCAN-D4": 351.1, "ωB97M(2)": 363.8, "CCSD(T)": 369.5}, {"member": "LaCl2(SMe) (Z = Cl)", "ωB97M-V": 371.6, "PBE0-D3(BJ)": 359.8, "r²SCAN-D4": 357.6, "ωB97M(2)": 362.3, "CCSD(T)": 360.6}, {"member": "La(SMe)3 (Z = SMe, methanethiolato)", "ωB97M-V": 382.8, "PBE0-D3(BJ)": 372.0, "r²SCAN-D4": 367.7, "ωB97M(2)": 370.8, "CCSD(T)": 370.9}], "agreement": {"margin": 4.0, "all methods": {"on_each_member's_sign": {"agree": 3, "disagree": 0}, "on_each_pair's_order": {"agree": 1, "disagree": 1, "too_close_to_tell": 1}}, "PBE0-D3(BJ) against ωB97M-V": {"on_each_member's_sign": {"agree": 3, "disagree": 0}, "on_each_pair's_order": {"agree": 2, "disagree": 0, "too_close_to_tell": 1}, "mean_difference": -14.1, "mean_absolute_difference_as_percent_of_the_mean_size": 3.8, "mean_absolute_difference_in_changes_between_members_as_percent_of_their_mean_size": 79.5}, "r²SCAN-D4 against ωB97M-V": {"on_each_member's_sign": {"agree": 3, "disagree": 0}, "on_each_pair's_order": {"agree": 2, "disagree": 0, "too_close_to_tell": 1}, "mean_difference": -16.9, "mean_absolute_difference_as_percent_of_the_mean_size": 4.5, "mean_absolute_difference_in_changes_between_members_as_percent_of_their_mean_size": 67.9}, "ωB97M(2) against ωB97M-V": {"on_each_member's_sign": {"agree": 3, "disagree": 0}, "on_each_pair's_order": {"agree": 2, "disagree": 0, "too_close_to_tell": 1}, "mean_difference": -10.1, "mean_absolute_difference_as_percent_of_the_mean_size": 2.7, "mean_absolute_difference_in_changes_between_members_as_percent_of_their_mean_size": 27.7}, "CCSD(T) against ωB97M-V": {"on_each_member's_sign": {"agree": 3, "disagree": 0}, "on_each_pair's_order": {"agree": 1, "disagree": 0, "too_close_to_tell": 2}, "mean_difference": -8.7, "mean_absolute_difference_as_percent_of_the_mean_size": 2.3, "mean_absolute_difference_in_changes_between_members_as_percent_of_their_mean_size": 77.7}}}, {"quantity": "the length of the bond that breaks, in Å", "methods_and_checks": ["Relaxed in PBE0-D3(BJ), in the DFT code. On 33 measured gas-phase bond lengths, PBE0-D3(BJ) is off by a mean of 0.009 Å (0.5%), and passes the marks that were set beforehand."], "members": [{"member": "LaCp2(SMe) (Z = Cp)", "PBE0-D3(BJ)": 2.72}, {"member": "LaCl2(SMe) (Z = Cl)", "PBE0-D3(BJ)": 2.641}, {"member": "La(SMe)3 (Z = SMe, methanethiolato)", "PBE0-D3(BJ)": 2.665}]}]}